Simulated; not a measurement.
{"formula": "C12H7ClFN3", "space_group": "P-1", "property": "band gap under pressure", "method": {"name": "r²SCAN+rVV10, from cells of slightly less and more volume with the shape and atoms relaxed, at 0 K", "program": "dft", "known_error": "In our tests of r²SCAN on nine mostly stiff crystals without moments, the gap's dE/d ln V was on average 1.0 eV from the measured one and its dE/dP 7 meV per GPa, though a soft crystal's error per GPa can be many times that."}, "notes": ["Its molecules, chains or layers are only weakly bound to one another, so the modulus, and any slope per GPa, is rough.", "The remaining notes are on the crystal's structure and ground state.", "In a crystal of molecules, the gap in r²SCAN+rVV10 was typically 35 to 45% narrower than by G₀W₀ in our tests."], "caution": "Some of these results are doubtful; see the notes after them.", "structure": {"cell": {"a": 5.546, "b": 7.409, "c": 12.956, "alpha": 106.97, "beta": 89.47, "gamma": 101.39}, "sites": [["C", "2i", 0.0359, 0.2393, 0.114], ["C", "2i", 0.0616, 0.324, 0.7881], ["C", "2i", 0.0652, 0.836, 0.6127], ["C", "2i", 0.0791, 0.2382, 0.2244], ["C", "2i", 0.1091, 0.8383, 0.7184], ["C", "2i", 0.1194, 0.3032, 0.9648], ["C", "2i", 0.1692, 0.2429, 0.4343], ["C", "2i", 0.1839, 0.7715, 0.2099], ["C", "2i", 0.1823, 0.8306, 0.9496], ["C", "2i", 0.2158, 0.3619, 0.8772], ["C", "2i", 0.3142, 0.3155, 0.2751], ["C", "2i", 0.361, 0.3186, 0.3805], ["H", "2i", 0.1217, 0.3651, 0.7171], ["H", "2i", 0.2078, 0.8964, 0.5675], ["H", "2i", 0.2914, 0.9028, 0.7567], ["H", "2i", 0.3636, 0.9004, 0.9354], ["H", "2i", 0.4061, 0.4378, 0.8831], ["H", "2i", 0.4607, 0.3723, 0.2304], ["H", "2i", 0.5427, 0.3756, 0.4199], ["N", "2i", 0.1288, 0.7902, 0.0442], ["N", "2i", 0.2193, 0.3208, 0.0607], ["N", "2i", 0.2845, 0.8304, 0.1305], ["Cl", "2i", 0.3782, 0.8138, 0.3218], ["F", "2i", 0.2149, 0.2426, 0.5368]], "relaxed_in": "r²SCAN+rVV10", "starting_structure": "a measured one from the Crystallography Open Database"}, "values": {"gap_slope_with_pressure_meV_per_GPa": null, "gap_slope_with_log_volume_eV": null, "least_direct_gap_slope_with_log_volume_eV": null, "hydrostatic_bulk_modulus_GPa": 11.6}, "ground_state": {"method": "r²SCAN+rVV10", "program": "dft", "energy_above_hull_meV_per_atom": 350, "band_gap_eV": 2.63, "magnetic_order": "none"}, "notes_on_the_results": {"notes": ["With 2% less and more volume (steps of 0.02 in ln V), and the shape and atoms relaxed, the pressure changes by +0.25 and −0.21 GPa, which is a bulk modulus of 11.6 GPa. Each 1% of volume changes a by 0.45%, b by 0.80% and c by 0.08%, and the angles too.", "The r²SCAN+rVV10 gap changes by −13 meV when squeezed and by +4 meV when stretched. Those make no single slope. The squeezed side alone gives a dE/d ln V of 0.66 eV and the stretched side 0.22, and neither counts as a result.", "The least direct gap changes by −10 meV when squeezed and by 0 meV when stretched. Those make no single slope. The squeezed side alone gives a dE/d ln V of 0.50 eV and the stretched side 0.02, and neither counts as a result.", "Its elastic constants didn't settle whether the structure is mechanically stable, and these results are for it with its symmetry kept.", "The remaining notes are on the crystal's structure and ground state.", "Its volume ends 7% smaller than in the measured structure from which it began. The calculation leaves out thermal and zero-point expansion."]}, "run_times": {"this_property": ["r²SCAN+rVV10 relaxation in a fixed cell, 11 runs (48 atoms, 100 k-points): from 51 s (5 steps) to 3.4 min (10 steps) on 16 vCPUs (Intel Xeon), summing to 22 min.", "r²SCAN+rVV10 single point with band energies, 3 runs (48 atoms, 24 k-points): from 20 s (bands at 47 k-points) to 28 s (bands at 48 k-points) on 16 vCPUs (Intel Xeon), summing to 72 s.", "Together these used 6.1 vCPU-hours."]}}